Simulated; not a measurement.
{"formula": "Ba2IrPd3Sb4", "space_group": "P-4m2", "property": "Mössbauer parameters", "of": {"nucleus": "193Ir"}, "method": {"name": "r²SCAN", "program": "dft", "known_error": "These runs use's own PAW data, which differ from the ground state's."}, "notes": ["Spin–orbit coupling is left out, which can move the gradients at and beside Ir and Sb. In our tests it moved some heavy elements' by next to nothing, and Bi's in Bi₂Se₃ by over half."], "values": {"sites": {"Ir": {"isomer_shift_mm_per_s": -0.69, "quadrupole_splitting_mm_per_s": 0.34, "Vzz_1e21_V_per_m2": 2.24, "asymmetry": 0, "Vzz_axis": "along c"}}}, "structure": {"cell": {"a": 4.751, "c": 10.766}, "sites": [["Ba", "2g", 0, 0.5, 0.2468], ["Ir", "1a", 0, 0, 0], ["Pd", "1b", 0.5, 0.5, 0], ["Pd", "2g", 0, 0.5, 0.6264], ["Sb", "1c", 0.5, 0.5, 0.5], ["Sb", "1d", 0, 0, 0.5], ["Sb", "2g", 0, 0.5, 0.8824]], "relaxed_in": "r²SCAN", "starting_structure": "a calculated one from the Alexandria database"}, "ground_state": {"method": "r²SCAN", "program": "dft", "energy_above_hull_meV_per_atom": 42, "magnetic_order": "none"}, "notes_on_the_results": {"notes": ["The parameters are for atoms at rest. Velocities are for the γ ray of 73 keV. The splitting has the sign of eQVzz, for the ground level's tabulated quadrupole moment Q of +751 mb (Stone, IAEA, INDC(NDS)-0833, 2021).", "By Löwdin's projections in the DFT code, Ir's d orbitals hold 8.25 electrons, and dxy + dx²−y² − (dxz + dyz)/2 − dz² is −0.14, with z along the axis of Vzz. These counts move charge from anions to cations, so they compare only between sites with like neighbours, and to about 0.03 electron. A positive imbalance makes Vzz more positive, but uneven p orbitals, which aren't counted, often outweigh it.", "The isomer shift is against Ir metal, from the density at the nucleus by a straight line that is fitted to the measured shifts of 7 sites. So few sites make the known error itself unsure, and five of them are complex ions, which we calculated in salts of our own choice."]}, "run_times": {"this_property": ["r²SCAN single point with electric field gradients (10 atoms, 1,620 k-points): 3.3 min on 4 vCPUs (Intel Xeon).", "r²SCAN single point with electric field gradients on a coarser k-mesh as a check (10 atoms, 768 k-points): 3.7 min on 4 vCPUs (Intel Xeon).", "r²SCAN single point (10 atoms, 384 k-points): 52 s on 4 vCPUs (AMD EPYC).", "Together these used 31 vCPU-minutes."]}}